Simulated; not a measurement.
{"formula": "La2ScAlO", "space_group": "P4/mmm", "property": "electric field gradients and quadrupole couplings", "method": {"name": "r²SCAN", "program": "dft", "known_error": "In our tests on 74 crystals, 83 quadrupole couplings of various elements lay typically 10% from the measured ones, and within 25% four times in five, though small ones can be far off."}, "notes": ["The gradients are for atoms at rest. Vzz is the tensor's principal value of largest size. A coupling is the size of eQVzz/h, for the isotope's tabulated quadrupole moment Q (Stone, IAEA, INDC(NDS)-0833, 2021)."], "caution": "Some of these results are doubtful; see the notes after them.", "values": {"sites": {"La": {"Vzz_1e21_V_per_m2": 2.58, "asymmetry": 0.65, "isotope": "139La", "quadrupole_coupling_size_MHz": 12.9, "highest_NQR_line_MHz": 2.63}, "Sc": {"Vzz_1e21_V_per_m2": -7.16, "asymmetry": 0.0, "isotope": "45Sc", "quadrupole_coupling_size_MHz": 38.1, "highest_NQR_line_MHz": 8.17}, "Al": {"Vzz_1e21_V_per_m2": -0.76, "asymmetry": 0.0, "Vzz_axis": "along c", "isotope": "27Al", "quadrupole_coupling_size_MHz": 2.69, "highest_NQR_line_MHz": 0.807}, "O": {"Vzz_1e21_V_per_m2": -1.26, "asymmetry": 0.0, "isotope": "17O", "quadrupole_coupling_size_MHz": 0.777, "highest_NQR_line_MHz": 0.233}}}, "structure": {"cell": {"a": 5.185, "c": 4.267}, "sites": [["La", "2e", 0, 0.5, 0.5], ["Sc", "1a", 0, 0, 0], ["Al", "1c", 0.5, 0.5, 0], ["O", "1b", 0, 0, 0.5]], "relaxed_in": "r²SCAN", "starting_structure": "a calculated one from the Alexandria database"}, "ground_state": {"method": "r²SCAN", "program": "dft", "energy_above_hull_meV_per_atom": 58, "magnetic_order": "none"}, "notes_on_the_results": {"notes": ["By Löwdin's projections, Al's p orbital along the axis of Vzz holds 0.76 electrons, and the two across it 0.79 each on average. These counts move charge from anions to cations, so they compare only between sites with like neighbours, and to about 0.03 electron. In our tests an imbalance of under 0.2 electron followed the gradient poorly.", "At La, Sc and O, a coarser mesh of k-points may change the gradient by up to a quarter, or by 0.04 × 10²¹ V/m² where it is small."]}, "run_times": {"this_property": ["r²SCAN single point with electric field gradients, 2 runs (5 atoms): 29 s (1,600 k-points) and 38 s (3,328 k-points) on 4 vCPUs (Intel Xeon).", "r²SCAN single point (5 atoms, 768 k-points): 19 s on 4 vCPUs (Intel Xeon).", "Together these used 5.7 vCPU-minutes."]}}